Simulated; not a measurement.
{"formula": "Ba3GeS5", "space_group": "Pnma", "property": "Seebeck coefficient against doping and temperature", "of": {"carriers": "electrons"}, "method": {"name": "Boltzmann equation at a constant relaxation time, on r²SCAN's bands with spin–orbit coupling and without rVV10", "program": "The DFT code and BoltzTraP2 26.3.1", "known_error": "In our only tests with gaps over 1 eV in r²SCAN, on three oxides and TiCoSb, whose gaps reach 2.2 eV, it fell short of all 14 measured coefficients, typically by a third. Our checks add no k-points between the lines that a note describes, so a value can occasionally be off by several times what they show, above all where many bands cross near an edge, as in a supercell."}, "notes": ["Each mass is that of one parabolic band with as many electrons and the same conductivity or Seebeck coefficient.", "The values without an axis are for grains of all orientations side by side.", "While one sign of carrier conducts, the coefficient depends on how the relaxation time changes with energy, and not on its length. The second set of values has scattering in proportion to the density of states, which in doped crystals missed measurements by more, nearly always falling short, and sometimes had the wrong sign.", "The highest power factor is sought among the dopings of 10¹⁷ to 10²¹ per cm³ that give the coefficient the carriers' own sign, and leave the Fermi level within 0.5 eV of the gap.", "Doping only moves the Fermi level in the static crystal's bands, which is crude at 10²¹ per cm³. Phonon drag and polarons are left out, and whether the crystal can be so doped or so heated isn't calculated.", "The remaining notes are on the crystal's structure and ground state.", "The gap in r²SCAN+rVV10 is typically 20 to 30% too narrow, by our tests."], "values": {"net_doping_per_cm3": [1e+18, 1e+19, 1e+20, 1e+21], "seebeck_coefficient_microvolt_per_K": {"300 K": [-542, -346, -166, -38], "600 K": [-634, -436, -243, -74], "900 K": [-679, -481, -285, -102]}, "seebeck_coefficient_with_scattering_by_density_of_states_microvolt_per_K": {"300 K": [-478, -283, -114, -23], "600 K": [-581, -384, -196, -50], "900 K": [-635, -437, -243, -71]}, "seebeck_coefficient_by_axis_microvolt_per_K": {"a": {"300 K": [-529, -332, -148, -22], "600 K": [-610, -412, -218, -49], "900 K": [-653, -454, -258, -77]}, "b": {"300 K": [-549, -353, -174, -46], "600 K": [-646, -448, -255, -86], "900 K": [-693, -495, -298, -113]}, "c": {"300 K": [-531, -336, -156, -12], "600 K": [-612, -414, -219, -33], "900 K": [-647, -449, -251, -56]}}, "conductivity_over_relaxation_time_1e18_per_ohm_m_s": {"300 K": [0.033, 0.33, 3.1, 23], "600 K": [0.028, 0.28, 2.7, 22], "900 K": [0.025, 0.25, 2.4, 20]}, "conductivity_over_relaxation_time_by_axis_1e18_per_ohm_m_s": {"a": {"300 K": [0.014, 0.14, 1.3, 6.6], "600 K": [0.011, 0.1, 0.98, 5.9], "900 K": [0.0083, 0.082, 0.78, 5.2]}, "b": {"300 K": [0.059, 0.59, 5.7, 51], "600 K": [0.055, 0.55, 5.4, 50], "900 K": [0.052, 0.52, 5.1, 47]}, "c": {"300 K": [0.025, 0.25, 2.3, 12], "600 K": [0.019, 0.19, 1.8, 10], "900 K": [0.015, 0.15, 1.4, 8.7]}}, "fermi_level_above_the_conduction_band_bottom_eV": {"300 K": [-0.1, -0.04, 0.04, 0.21], "600 K": [-0.25, -0.13, -0.01, 0.2], "900 K": [-0.44, -0.25, -0.07, 0.19]}, "conductivity_mass_in_electron_masses": {"300 K": [0.86, 0.86, 0.92, 1.2], "600 K": [1.0, 1.0, 1.0, 1.3], "900 K": [1.1, 1.1, 1.2, 1.4]}, "seebeck_mass_in_electron_masses": {"300 K": [1.5, 1.5, 1.5, 1.3], "600 K": [1.5, 1.5, 1.5, 1.3], "900 K": [1.4, 1.4, 1.4, 1.2]}, "highest_power_factor_over_relaxation_time_1e10_W_per_m_K2_s": {"300 K": 8.7, "600 K": 19, "900 K": 27}, "doping_at_that_power_factor_per_cm3": {"300 K": 2e+20, "600 K": 3e+20, "900 K": 4e+20}, "seebeck_coefficient_at_that_power_factor_microvolt_per_K": {"300 K": -136, "600 K": -162, "900 K": -172}, "gap_of_these_bands_eV": 2.5}, "structure": {"cell": {"a": 12.001, "b": 9.564, "c": 8.599}, "sites": [["Ba", "4c", 0.0203, 0.25, 0.1128], ["Ba", "8d", 0.182, 0.0179, 0.5761], ["Ge", "4c", 0.4008, 0.25, 0.8054], ["S", "4c", 0.2188, 0.25, 0.8493], ["S", "4c", 0.2657, 0.25, 0.3182], ["S", "4c", 0.4988, 0.25, 0.0201], ["S", "8d", 0.0557, 0.5593, 0.1801]], "relaxed_in": "r²SCAN+rVV10", "starting_structure": "a measured one from the Crystallography Open Database"}, "ground_state": {"method": "r²SCAN+rVV10", "program": "dft", "energy_above_hull_meV_per_atom": 0, "magnetic_order": "none"}, "notes_on_the_results": {"notes": ["The bands have a gap of 2.50 eV, against a gap of 2.52 eV without spin–orbit coupling.", "The sums count the calculated bands' states within 1.2 eV of the band edges, with BoltzTraP2's limit on the Fermi function's argument (fd._FD_XMAX) set to 60. For the second set, our script finds the mean squared velocity at each energy in bins of 0.005 meV, on up to eight randomly shifted k-meshes.", "BoltzTraP2 interpolated the bands from 175 k-points that symmetry leaves distinct, and misses further points near the edges by about 2 meV. The crystal's lattice planes lie up to 12.0 Å apart, so each k-point near a band edge was put on a line of 12 across the zone, at right angles to those planes. As a check, the sums were repeated with lines of half as many, and with a Fourier series that is smoother from one line to the next, each time with other random shifts. That changes the given tables of Seebeck coefficients and conductivities by 3% or less, with a coefficient's size taken as at least 86 μV/K and at most 500."]}, "run_times": {"this_property": ["r²SCAN single point, 2 runs (36 atoms): 38 s (12 k-points) and 39 s (54 k-points) on 4 vCPUs (Intel Xeon).", "r²SCAN single point with band energies, 3 runs (36 atoms, 12 k-points): from 29 s (bands at 7 k-points) to 73 s (bands at 15 k-points) on 4 vCPUs, summing to 2.8 min.", "r²SCAN+SOC single point with band energies, 3 runs (36 atoms, 12 k-points): from 42 s (bands at 10 k-points) to 2.1 min (bands at 91 k-points) on 16 vCPUs, summing to 4.3 min.", "r²SCAN+SOC single point with band energies (36 atoms, 12 k-points, bands at 100 k-points): 6.0 min on 16 vCPUs (Intel Xeon).", "BoltzTraP2, band interpolation and Boltzmann transport, 3 runs (36 atoms, 25 bands): from 12 s to 16 s (both of those: 175 irreducible k-points) on 4 vCPUs (AMD EPYC), summing to 42 s.", "Together these used 3.1 vCPU-hours."]}}